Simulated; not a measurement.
{"formula": "La3IrSi3", "space_group": "C2/m", "property": "magnetic moments under pressure", "method": {"name": "r²SCAN, from cells of slightly less and more volume with the shape and atoms relaxed, at 0 K", "program": "dft", "known_error": "In our tests of r²SCAN on three strongly magnetic metals, the net moment's fall with pressure was within 12% of the measured one in two of them, but three times too small in YFe₂, and in 29 crystals whose d ln m/d ln V was 1 or more, another meta-GGA found no magnetic order in half, and typically differed by a factor of two in the rest."}, "notes": ["The values leave out spin–orbit coupling."], "caution": "Some of these results are doubtful; see the notes after them.", "values": {"log_moment_slope_with_log_volume": null, "hydrostatic_bulk_modulus_GPa": null}, "structure": {"cell": {"a": 11.477, "b": 4.34, "c": 14.176, "beta": 109.09}, "sites": [["La", "4i", 0.024, 0, 0.3886], ["La", "4i", 0.1106, 0, 0.9211], ["La", "4i", 0.2446, 0, 0.2288], ["Ir", "4i", 0.2617, 0, 0.6174], ["Si", "4i", 0.3143, 0, 0.4604], ["Si", "4i", 0.4082, 0, 0.9261], ["Si", "4i", 0.4523, 0, 0.766]], "relaxed_in": "r²SCAN", "starting_structure": "a calculated one from the Alexandria database"}, "ground_state": {"method": "r²SCAN", "program": "dft", "energy_above_hull_meV_per_atom": 49, "magnetic_order": "antiferromagnetic"}, "notes_on_the_results": {"notes": ["Under pressure no slope is given, since this state's structure is not its own minimum.", "Its elastic constants didn't settle whether the structure is mechanically stable, and these results are for it with its symmetry kept.", "The remaining notes are on the crystal's structure and ground state.", "Only some starts reach its moments, and DFT often gives such a metal moments that the real one lacks, so this one's may not be real.", "Relaxing the crystal in its magnetic order failed or led to another order, so its structure is not its own minimum."]}}